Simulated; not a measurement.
{"formula": "Ag2HgSnTe2S2", "space_group": "C2", "property": "point defect", "of": {"defect": "S vacancy"}, "method": {"name": "DD-RSH-CAM supercell at one k-point, with the atoms held where r²SCAN+rVV10 left them after a search in PBEsol, and corrected for its size", "program": "VASP 6.6.1, with our DFT code for the band gap and the permittivities, and pydefect 0.10.1 for the correction", "known_error": "Seven anion vacancies' levels were 0.2 eV from measured ones on average."}, "notes": ["Those differ slightly, which adds to the error of any difference between the runs, and can by itself fail a check.", "Charges from +2 to 0 were calculated, in a supercell of 48 atoms whose images lie 11.4 Å apart. There, at one mean-value k-point, away from Γ, VASP relaxed seven defect structures with PBEsol, and then, with r²SCAN+rVV10, the best at each charge that the defect held. A relaxation stops, often at its first step in the second functional, once it is predicted to gain under 4 meV more in the first or 8 meV in the second, and that gain is counted. One that runs out of steps may have up to 50 meV left. The size correction (after Kumagai and Oba) uses a static permittivity of 13.5 to 17.2 by axis, from our DFT code's perturbation theory with r²SCAN. That functional gives this crystal a direct gap of only 0.26 eV, so the permittivity is a rough one, from a coarse k-mesh that avoids the points of high symmetry.", "Only the nearest neighbours are listed, so longer bonds may be left out.", "The remaining notes are on the crystal's structure and ground state.", "The ground state's two gaps alone don't show whether spin–orbit coupling has inverted the bands.", "r²SCAN+rVV10 puts Cu's and Ag's filled d levels too high, so such a compound's gap is typically 0.6 to 1.1 eV too narrow, and can close."], "caution": "Some of these results are doubtful; see the notes after them.", "structure": {"cell": {"a": 13.695, "b": 6.025, "c": 6.037, "beta": 115.1}, "sites": [["Ag", "4c", 0.247, 0, 0.3164], ["Hg", "2a", 0, 0.5451, 0], ["Sn", "2b", 0, 0.0584, 0.5], ["Te", "4c", 0.1405, 0.7852, 0.8666], ["S", "4c", 0.1143, 0.2687, 0.3588]], "relaxed_in": "r²SCAN+rVV10", "starting_structure": "a calculated one from the Open Quantum Materials Database"}, "values": {"host_band_gap_eV": 0.78}, "ground_state": {"method": "r²SCAN+rVV10", "program": "our DFT code", "energy_above_hull_meV_per_atom": 59, "magnetic_order": "none"}, "notes_on_the_results": {"notes": ["VASP then ran DD-RSH-CAM on three of the defect's structures and on the perfect cell, with the atoms held. Those are the states that were stable in r²SCAN or might become so, and the hybrid hasn't tested any other charge. The valence-band top is the perfect cell's highest level, moved by r²SCAN's step from its k-point to the true top, and the gap of 0.8 eV is DD-RSH-CAM's by our DFT code. These values leave out spin–orbit coupling, which narrows the ground state's gap by 0.07 eV. DD-RSH-CAM's share of exact exchange falls from 100% at short range to 9% at long range, which is the inverse of the crystal's electronic permittivity, and is half way between at 0.4 Å.", "A carrier is widely spread in the hybrid. In so small a cell its exchange with itself and the size correction then make its level too deep, so that isn't settled.", "As the Fermi level rises through the gap, the defect's charge seems to go from +1 to 0. (+1/0) isn't settled, and came out 0.10 eV above the valence-band top and 0.69 eV below the conduction-band bottom. No negative state was found to be stable in the gap.", "Counting from the valence-band top, the study from r²SCAN+rVV10's energies, in HSE06's gap of 0.7 eV, has no level in the gap.", "At a charge of +1, with one unpaired electron and 46% of the atoms' spin on two Te and one Sn, one Ag atom nearby moves 1.0 Å away from the site, and then has 1 S at 2.39 Å and 2 Te at 2.68 to 2.78 Å, while one other Ag atom moves 0.9 Å away from the site. At a charge of 0, its nearest Sn (at first 2.43 Å away) moves about 0.55 Å inwards, its 2 nearest Ag (at first 2.50 to 2.53 Å away) move by 0.7 to 0.9 Å outwards, and its nearest Hg (at first 2.65 Å away) moves about 0.5 Å outwards.", "At a charge of +1 a carrier has a wide orbital, which in so small a cell gains up to 0.15 eV too much by exchange with itself, so it may be bound that much less.", "No run was made at a negative charge, since the search stops where PBEsol shows no level of the defect's own for more electrons, so such a state isn't ruled out."]}, "run_times": {"this_property": ["Our DFT code, r²SCAN DFPT permittivity and Born charges with their ground state (8 atoms, 200 k-points, 600-point k-mesh for the density and further k-points of its own for the field's response): 2.8 min on 16 vCPUs (AMD EPYC).", "Our DFT code, RPA@r²SCAN dielectric matrix at one q-point with its ground state (8 atoms, 4 k-points, 941 empty bands, 150 eV screening cutoff): 23 s on 16 vCPUs (AMD EPYC).", "Our DFT code, DD-RSH-CAM single point, 2 runs (8 atoms, 75 k-points): 97 s to 3.0 min each on 16 vCPUs.", "Our DFT code, DD-RSH-CAM's screened stand-in single point with band energies, 2 runs (8 atoms, 75 k-points): 3.3 min (bands at 2 k-points) and 3.5 min (bands at 5 k-points) on 16 vCPUs (Intel Xeon).", "Our DFT code, r²SCAN single point, 2 runs (8 atoms): 6 s (48 k-points) and 18 s (200 k-points) on 4 vCPUs (AMD EPYC).", "Our DFT code, r²SCAN single point with band energies (8 atoms, 96 k-points, bands at 194 k-points): 19 s on 16 vCPUs (AMD EPYC).", "Our DFT code, r²SCAN single point with band energies, 3 runs (8 atoms, 96 k-points): from 13 s (bands at 6 k-points) to 19 s (bands at 16 k-points) on 4 vCPUs (AMD EPYC), summing to 48 s.", "Our DFT code, HSE06 single point with band energies, 2 runs (8 atoms, 75 k-points): 2.7 min (bands at 5 k-points) and 2.9 min (bands at 2 k-points) on 16 vCPUs.", "Our DFT code, HSE06 single point (8 atoms, 75 k-points): 60 s on 16 vCPUs (AMD EPYC).", "Our DFT code, r²SCAN single point with band energies (8 atoms, 75 k-points, bands at 4 k-points): 10 s on 4 vCPUs (AMD EPYC 9R45).", "Our DFT code, r²SCAN DFPT permittivity and Born charges with their ground state (8 atoms, 48 k-points): 8.1 min on 4 vCPUs (Intel Xeon 6975P-C).", "Our DFT code, r²SCAN DFPT Γ-point phonons with their ground state (8 atoms, 48 k-points): 46 min on 4 vCPUs (AMD EPYC).", "pydefect, finite-size charge corrections, 8 runs: 2 to 3 s each on 4 vCPUs, summing to 19 s.", "Its runs, timed or not, include those on the perfect crystal, and the semilocal search for the defect's structures."]}}